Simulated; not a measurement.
{"formula": "La2CuPtO6", "space_group": "P2_1/c", "property": "magnetic ground state among collinear orders", "method": {"name": "r²SCAN+U (U = 3 eV on Cu)", "program": "dft", "known_error": "It can choose the wrong order, or give one to a crystal that really has none, and on three antiferromagnets of divalent Cu in our tests, r²SCAN with a U made the strongest coupling 1.3 to 1.9 times the measured one. Its competing phases and elements may have used one too. Put on one zero, their energies agreed within 0.13 meV per atom in nine of ten, but about one magnetic run in fifty ended in another state."}, "notes": ["The moments are spins alone, and a site's is that within a sphere whose radius is about 0.4 of its atom's shortest bond.", "A label such as O1 counts that element's sites, in the structure's order.", "The values with spin–orbit coupling rest on a further run, with no atom moved and the spins started along c. All the others leave it out.", "In our tests on ten oxides and oxychlorides of divalent Cu, the gap in r²SCAN with a U missed measured ones by 0.4 eV on average, and was from 1.0 too narrow to 0.4 too wide.", "Where Cu is beyond divalent, the gap and the moments can be false: r²SCAN with a U gave both to LaCuO₃, whose films are paramagnetic metals (Wang et al., arXiv:2504.07369, 2025)."], "caution": "Some of these results are doubtful; see the notes after them.", "values": {"magnetic_order": "ferromagnetic", "kind_of_order_is_decided_in_this_method": true, "net_moment_μB_per_formula_unit": 1.0, "magnetisation_T": 0.092, "site_moments_μB": {"Cu": 0.68, "Pt": 0.03, "O1": 0.07, "O3": 0.03}, "with_spin_orbit": {"sizes_of_spin_moments_μB": {"Cu": 0.68}, "net_spin_moment_μB_per_formula_unit": 0.99}, "without_it_on_the_same_k_points": {"sizes_of_spin_moments_μB": {"Cu": 0.68}, "net_spin_moment_μB_per_formula_unit": 1.0}, "list_of_orders": [{"order": "parallel spins", "energy_meV_per_magnetic_atom": 0}, {"order": "spins opposed in 1/4 of the Cu–Cu pairs at 5.57 Å, half at 5.63 Å and half at 5.86 Å", "energy_meV_per_magnetic_atom": 1.9}, {"order": "spins opposed in half of the Cu–Cu pairs at 5.57 Å, all at 5.63 Å and all at 5.86 Å", "energy_meV_per_magnetic_atom": 2.1}, {"order": "spins opposed in all of the Cu–Cu pairs at 5.57 Å, none at 5.63 Å and none at 5.86 Å", "energy_meV_per_magnetic_atom": 3.2}]}, "structure": {"cell": {"a": 5.628, "b": 5.865, "c": 9.464, "beta": 125.98}, "sites": [["La", "4e", 0.2632, 0.0594, 0.75], ["Cu", "2a", 0, 0, 0], ["Pt", "2d", 0.5, 0, 0.5], ["O", "4e", 0.1537, 0.0268, 0.2454], ["O", "4e", 0.2522, 0.6953, 0.0452], ["O", "4e", 0.3553, 0.2113, 0.0466]], "relaxed_in": "r²SCAN+U (U = 3 eV on Cu)", "starting_structure": "a calculated one from the Alexandria database"}, "ground_state": {"method": "r²SCAN+U", "program": "dft", "energy_above_hull_meV_per_atom": 0}, "notes_on_the_results": {"notes": ["By their coarse meshes of k-points, the list's energies can be several meV off.", "This is the lowest state found from ten collinear starts. The list's distances and energies, per Cu, are from rougher runs with fewer k-points, on the structure relaxed from parallel spins. With the full k-points, and relaxed only where that promised a gain, the best other state of short period (spins opposed in half of the pairs at 5.57 Å, all at 5.63 Å and all at 5.86 Å) lies 2.1 meV per Cu higher. An order that turns over less often, as with two layers up and two down, or unevenly, as with one spin in four, lies closer to parallel spins, at +1.9 meV per Cu with the full k-points, but isn't counted as the best other state. The list leaves out further states, from +3.6 up.", "The electrons with a U may settle in several states, and this is the lowest that a search found in this cell."]}}